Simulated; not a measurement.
{"formula": "Co4Ni7Rh", "space_group": "P-1", "property": "Bader charges", "method": {"name": "r²SCAN, with Bader's analysis of the density", "program": "our DFT code", "known_error": "In our tests on over 100 crystals, our DFT code's and VASP's mean charges of an element differed by 0.01 e in the median, and by about 0.3 e at most, in perchlorates, where our DFT code's match a calculation with all the electrons."}, "notes": ["Sites are numbered by element in the order of the structure's list, and are given only where an element's atoms differ by 0.05 e or more.", "A Bader charge is not an oxidation state: in a salt it's usually smaller, and in an alloy it also counts how the atoms share the space.", "Our own script averages the atoms' charges, and gives any maximum of the density on a bond between two like atoms of a non-metal or metalloid to those atoms.", "Electrons between the atoms, as in an electride, count as an atom's unless the density has a maximum there.", "The remaining notes are on the crystal's structure and ground state.", "r²SCAN puts the magnetic metals Cr, Fe and Co too low in energy beside many of their compounds, so one that has been made can seem unstable, most of all where that element is among its competing phases.", "r²SCAN can give a metal moments that are too large, or that the real one lacks, and can choose the wrong order."], "caution": "The crystal's structure or ground state is in some doubt; see the notes after the results.", "structure": {"cell": {"a": 4.266, "b": 5.043, "c": 6.512, "alpha": 79.05, "beta": 72.68, "gamma": 89.78}, "sites": [["Co", "2i", 0.0037, 0.6681, 0.3391], ["Co", "2i", 0.4994, 0.0841, 0.6632], ["Ni", "1a", 0, 0, 0], ["Ni", "2i", 0.0006, 0.838, 0.6639], ["Ni", "2i", 0.4984, 0.4157, 0.337], ["Ni", "2i", 0.4991, 0.7571, 0.9994], ["Rh", "1c", 0, 0.5, 0]], "relaxed_in": "r²SCAN", "starting_structure": "a calculated one from the Alexandria database"}, "values": {"mean_charges_e": {"Co": 0.18, "Ni": -0.05, "Rh": -0.37}, "charges_of_unlike_sites_e": {"Ni1": -0.03, "Ni2": -0.08, "Ni3": -0.06, "Ni4": -0.01}, "mean_basin_volumes_Å3": {"Co": 10.5, "Ni": 10.7, "Rh": 14.2}}, "ground_state": {"method": "r²SCAN", "program": "our DFT code", "energy_above_hull_meV_per_atom": 18, "magnetic_order": "ferromagnetic"}, "notes_on_the_results": {"notes": ["The remaining notes are on the crystal's structure and ground state.", "The ground state leaves out spin–orbit coupling, which is strong on Rh, and can change or remove the moments, and with them the order and any gap."]}, "run_times": {"this_property": ["Our DFT code, r²SCAN single point with Bader charges (12 atoms, 700 k-points, spin-polarised): 4.4 min on 16 vCPUs (Intel Xeon)."]}}